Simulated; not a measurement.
{"formula": "CaZnInBr5", "space_group": "C2/c", "property": "Bader charges", "method": {"name": "r²SCAN+rVV10, with Bader's analysis of the density", "program": "our DFT code", "known_error": "In our tests on over 100 crystals, our DFT code's and VASP's mean charges of an element differed by 0.01 e in the median, and by about 0.3 e at most, in perchlorates, where our DFT code's match a calculation with all the electrons."}, "notes": ["Sites are numbered by element in the order of the structure's list, and are given only where an element's atoms differ by 0.05 e or more.", "A Bader charge is not an oxidation state: in a salt it's usually smaller, and in an alloy it also counts how the atoms share the space.", "Our own script averages the atoms' charges, and gives any maximum of the density on a bond between two like atoms of a non-metal or metalloid to those atoms.", "The remaining notes are on the crystal's structure and ground state.", "The gap of a halide in r²SCAN+rVV10 is typically 25 to 35% too narrow, by our tests."], "values": {"mean_charges_e": {"Ca": 1.56, "Zn": 1.04, "In": 0.77, "Br": -0.68}, "charges_of_unlike_sites_e": {"Br1": -0.76, "Br2": -0.65, "Br3": -0.66}, "mean_basin_volumes_Å3": {"Ca": 13.8, "Zn": 13.8, "In": 32.7, "Br": 40.0}}, "structure": {"cell": {"a": 9.249, "b": 12.291, "c": 10.014, "beta": 113.29}, "sites": [["Ca", "4a", 0, 0, 0], ["Zn", "4e", 0, 0.3184, 0.25], ["In", "4e", 0, 0.6508, 0.25], ["Br", "4e", 0, 0.9038, 0.25], ["Br", "8f", 0.1284, 0.2106, 0.1277], ["Br", "8f", 0.1793, 0.4277, 0.4474]], "relaxed_in": "r²SCAN+rVV10", "starting_structure": "a calculated one from the Alexandria database"}, "ground_state": {"method": "r²SCAN+rVV10", "program": "our DFT code", "energy_above_hull_meV_per_atom": 34, "magnetic_order": "none"}, "run_times": {"this_property": ["Our DFT code, r²SCAN+rVV10 single point with Bader charges (16 atoms, 84 k-points): 23 s on 16 vCPUs (Intel Xeon)."]}}